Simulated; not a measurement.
{"formula": "Rb(H2SeO3)(HSeO3)", "space_group": "P2_12_12_1", "property": "relaxed structure and ground state", "method": {"name": "LDA", "program": "dft", "in_general": "The crystal is relaxed with density functional theory in a plane-wave PAW code, using LDA, the local density approximation, with spin. DFT starts from a learned potential's guess (PET-MAD or PET-OMat) where that lies near the starting structure, and from the starting structure too where the guess goes far. A few collinear magnetic orders are tried wherever a moment survives, and the relaxation keeps the starting symmetry unless such an order lowers it. All this is at 0 K, for perfectly ordered crystals, without zero-point energy, spin–orbit coupling, a Hubbard U or long-range dispersion forces.", "caveats": ["Its PAW files were made for PBE, and in tests two programs' LDA formation energies typically differed by 0.01 eV per atom, and by 0.02 in oxides."]}, "values": {"volume_Å3_per_atom": 12.38, "density_g_per_cm3": 3.83, "formation_energy_eV_per_atom": -1.313, "band_gap_eV": 4.04, "least_direct_gap_eV": 4.2, "magnetic_order": "none"}, "structure": {"cell": {"a": 5.767, "b": 5.973, "c": 17.25}, "sites": [["Rb", "4a", 0.0231, 0.0159, 0.331], ["H", "4a", 0.0463, 0.2796, 0.7184], ["H", "4a", 0.1247, 0.0332, 0.1377], ["H", "4a", 0.2394, 0.7292, 0.5147], ["Se", "4a", 0.0032, 0.9092, 0.9938], ["Se", "4a", 0.0282, 0.4579, 0.8572], ["O", "4a", 0.0508, 0.4438, 0.4101], ["O", "4a", 0.0378, 0.7434, 0.8356], ["O", "4a", 0.1742, 0.3376, 0.7847], ["O", "4a", 0.2168, 0.5722, 0.546], ["O", "4a", 0.2522, 0.9066, 0.6791], ["O", "4a", 0.2426, 0.066, 0.9792]], "relaxed_in": "LDA", "starting_structure": "a measured one from the Crystallography Open Database", "before_relaxation": {"space_group": "P2_12_12_1", "cell": {"a": 5.899, "b": 6.243, "c": 17.909}, "sites": [["Rb", "4a", 0.0121, 0.0163, 0.3322], ["H", "4a", 0.0215, 0.252, 0.7205], ["H", "4a", 0.1486, 0.0346, 0.1354], ["H", "4a", 0.232, 0.7093, 0.5114], ["Se", "4a", 0.0191, 0.9187, 0.9914], ["Se", "4a", 0.0337, 0.4536, 0.855], ["O", "4a", 0.027, 0.4393, 0.4147], ["O", "4a", 0.0588, 0.7203, 0.8285], ["O", "4a", 0.1729, 0.3248, 0.7889], ["O", "4a", 0.2067, 0.5674, 0.5417], ["O", "4a", 0.2417, 0.9059, 0.6752], ["O", "4a", 0.2425, 0.0708, 0.9733]]}}, "measured": ["Measured at an unlisted temperature: a = 5.899 Å, b = 6.243 Å and c = 17.909 Å (Kristallografiya 22, 69, 1977; COD 1530500). The relaxed volume is 9.9% smaller. In the measured cell, the relaxed fractional coordinates put every atom within 0.23 Å of its measured place."], "notes_on_the_results": {"notes": ["Relaxed Rb(H₂SeO₃)(HSeO₃): space group P2_12_12_1, 48 atoms in the primitive cell, 12.38 Å³ per atom, 3.83 g/cm³", "Neighbours: Rb has 8 O at 2.81 to 2.97 Å [1 more O at 3.54 Å]. H1, H2 and H3 have 2 O (1 at 1.07 to 1.09 and 1 at 1.37 to 1.41 Å) (174 to 176° apart). Se1 and Se2 have 3 O at 1.67 to 1.76 Å [SeO₃ trigonal pyramid]. O1 and O6 have 1 H at 1.37 to 1.41 Å, 1 Se at 1.69 to 1.70 Å and 1 Rb at 2.90 to 2.93 Å. O2 and O4 have 1 H at 1.07 to 1.09 Å, 1 Se at 1.74 to 1.75 Å and 1 Rb at 2.81 to 2.91 Å. O3 has 1 H at 1.40 Å, 1 Se at 1.67 Å and 2 Rb at 2.85 and 2.97 Å. O5 has 1 H at 1.07 Å, 1 Se at 1.76 Å and 2 Rb at 2.96 and 2.97 Å.", "Formation energy: −1.313 eV per atom, from bcc Rb (space group Im-3m), H₂ molecules, trigonal Se (space group P3_121) and O₂ molecules.", "Magnetism: no moments survive from a start with parallel spins.", "Band gap (LDA): 4.04 eV, indirect, from the zone-boundary point k = (0, 0.5, 0) to Γ. The least direct gap is 4.20 eV, at Γ. Here k is in the reciprocal axes of the conventional cell."]}, "run_times": {"this_calculation": ["The learned potential PET-MAD, first guess at the structure, which DFT may not use (48 atoms): 28 s on 4 vCPUs (AMD EPYC).", "LDA single point (48 atoms, 18 k-points, spin-polarised): 47 s on 4 vCPUs (AMD EPYC).", "LDA single point (48 atoms, 80 k-points): 44 s on 16 vCPUs (AMD EPYC).", "LDA relaxation (48 atoms, 18 k-points, 12 steps): 48 s on 16 vCPUs (AMD EPYC).", "LDA single point with band energies, 3 runs (48 atoms, 18 k-points): from 21 s (bands at 10 k-points) to 31 s (bands at 48 k-points) on 16 vCPUs, summing to 75 s.", "Together these used 50 vCPU-minutes."]}}